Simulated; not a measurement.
{"formula": "Co2MnGe", "space_group": "Fm-3m", "property": "a calculation that gave no result", "of": {"calculation": "a search for hops corrected by DFT", "settings": {"ion": "Co", "by": "interstitial", "directions": 1}}, "method": {"name": "a search for hops corrected by DFT, for the crystal as relaxed in r²SCAN", "program": "UPET 0.3.1, and the DFT code"}, "notes": ["The remaining notes are on the crystal's structure and ground state.", "r²SCAN can give a metal moments that are too large, or that the real one lacks, and can choose the wrong order."], "structure": {"cell": {"a": 5.685}, "sites": [["Co", "8c", 0.25, 0.25, 0.25], ["Mn", "4a", 0, 0, 0], ["Ge", "4b", 0.5, 0.5, 0.5]], "relaxed_in": "r²SCAN", "starting_structure": "a calculated one from the Materials Project"}, "ground_state": {"method": "r²SCAN", "program": "dft", "energy_above_hull_meV_per_atom": 0, "magnetic_order": "ferromagnetic"}, "notes_on_the_results": {"notes": ["No barrier is given for interstitial Co, since DFT didn't settle the saddle in 10 steps from the learned potential's structure. The search ran in the learned potential PET-OMat, in a supercell of 64 atoms that repeats every 9.8 Å, with the crystal's lattice held. The interstitial is neutral, since the crystal is a metal. As the potential relaxes it in this supercell, without DFT, the interstitial can rest in several forms. Form A is at (0.00, 0.37, 0.37), with 1 Mn at 1.97 Å and 2 Co at 2.09 Å. Form B, which is 0.13 eV higher, is a pair of Co atoms 1.97 Å apart that share one Co site. In r²SCAN, form B is the lowest, and form A is 0.23 eV higher. Energies are counted from the interstitial's lowest form, and the potential's values, in the same supercell, are in brackets. Those values, all of the potential's other figures below and the lengths of the hops come from structures that the potential relaxed and DFT didn't. The potential's figures are counted from its own lowest form, which it puts 0.13 eV below the one that is lowest in r²SCAN. The interstitial's hops calculated in r²SCAN are one from form B to form A, in which 2 atoms move together, by 1.69 and 0.98 Å, with its saddle at 0.16 eV (0.50); one from form B to form B, in which 3 atoms move together, by 1.45, 0.98 and 0.98 Å, at 0.26 eV (0.31). DFT's steps broke off before they had settled the saddle at 0.16 eV, so that energy is only the last step's, and is no result. The potential's own energies, on structures that it relaxed and DFT didn't, give 0.31 eV in this supercell. Taken as they stand, DFT's give a path in all three directions at 0.23 eV. That figure comes from a run that broke down, so it is no result. For such a defect a potential can be much farther from DFT than for a simple ion in a salt. In the supercell the potential has 0.31 eV for the saddle that limits its own easiest path, and on the same structures, with no atom moved, a second potential, MACE-MPA-0, has 0.44 eV."]}, "run_times": {"this_calculation": ["The learned potential PET-OMat, relaxations and nudged elastic bands for an interstitial's hops, then single points of the smaller cell in MACE-MPA-0 (65 atoms, at least 6 paths, minima and saddles relaxed again with 257 atoms): 17 min on 16 vCPUs (AMD EPYC).", "The learned potential PET-OMat, finite-difference Hessian to precondition DFT's steps, 4 runs (65 atoms): 56 to 67 s each on 4 vCPUs (AMD EPYC), summing to 4.2 min.", "r²SCAN single point, 22 runs (65 atoms, 5×5×5 k-mesh, spin-polarised): 5.8 to 13 min each on 16 vCPUs (AMD EPYC), summing to 3.6 h.", "r²SCAN single point, 5 runs (65 atoms, 5×5×5 k-mesh, spin-polarised): 6.8 to 8.0 min each on 32 vCPUs (AMD EPYC), summing to 37 min.", "Together these used 82 vCPU-hours."]}}